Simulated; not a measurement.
{"guest": "P", "face": "PtSi(011)", "about": "P in place of Si, from the face inwards. That bears on whether it gathers at the face of a growing film of PtSi, or is buried in it. The face was cut from the crystal with a = 5.66, b = 3.63, c = 5.97 Å, with Si outermost.", "method": "Plane-wave PAW DFT in VASP 6.6.1, with its usual datasets at 450 eV. rev-vdW-DF2 made the structures, from the proposals of the learned potential PET-MAD. RPBE, BEEF-vdW and r²SCAN+rVV10 are single points on those, with all lengths scaled to each one's own lattice. The face is an ideal one, in a small cell with no other defect, and energies are electronic unless they say otherwise. The slab is Pt32Si32, 11.3 Å thick with its lowest 20 atoms held, in a cell of 0.79 nm² by 24.9 Å. Its k-mesh is 3×3 for structures and 4×4 shifted for energies, which are extrapolated from a Gaussian smearing of 0.2 eV, and have a dipole correction. The slab's runs have no spin, and each state was tested for a magnet from one start in rev-vdW-DF2. As the clean slab relaxed, an atom moved by 0.34 Å from the ideal cut. Against rev-vdW-DF2's, lengths are +0.7% in RPBE, +0.5% in BEEF-vdW, -0.5% in r²SCAN+rVV10. The guest is counted from PH3 less 3/2 H2, in the gas, and the atom that it replaces from solid Si, which needn't be in equilibrium with this compound.", "search": "One Si atom was replaced in each of 4 of its planes. At each site, PET-MAD relaxed 32 starts up to 1.5 Å off the site, and DFT the lowest one or two that stayed within 2.4 Å of it and left the other atoms on theirs. Any structure in which whole planes of the film had slid was set aside, even if lower, since these values are for the unfaulted film. The guest may be lower between the atoms, on top of the face, or where a neighbour has filled the site, none of which is sought here, and nor is any barrier.", "known_errors": ["Our check against measurements, mostly quoted ones, had only lone atoms in pure metals, with no halogen and only two on a lattice site. It added the interstitials' zero-point energies. For the deepest H's energy against the enthalpy of solution in the bulk, in 14 cases (H), rev-vdW-DF2 was off by a mean 0.11 eV (24% of their mean size), and by 21% in the changes between them, which met our mark. The first figure is 42% in RPBE, 52% in BEEF-vdW and 23% in r²SCAN+rVV10. For the face's state against the deepest, beside the enthalpy of segregation, in 15 cases (C, S, Si and H), rev-vdW-DF2 was off by a mean 0.29 eV (23% of their mean size), and by 56% in the changes between them, which missed our mark. The first figure is 25% in RPBE, 25% in BEEF-vdW and 30% in r²SCAN+rVV10. Those on a lattice site were off by 0.70 eV (50%) and 0.75 eV (79%), against measurements that we had marked beforehand as weak.", "In random samples, the differences between a case's states and tops moved by a mean 0.01 eV (1% of their mean size) and at most 0.10 eV, in 174 cases, with two more k-points each way in rev-vdW-DF2. Lone atoms' formation energies then moved by a mean 0.01 eV (1% of their mean size) and at most 0.14 eV, in 171 cases. The Bader charges' grid wasn't tested.", "Our DFT code, a second code with its own datasets, differed on the energies between states and tops by a mean 0.02 eV (1% of their mean size) and at most 0.14 eV, in 122 cases, and in r²SCAN+rVV10 by a mean 0.02 eV (1% of their mean size) and at most 0.15 eV, in 122 cases. It didn't repeat the formation energies.", "On lattice sites, a larger slab moved those differences in rev-vdW-DF2 by a mean 0.11 eV (13% of their mean size) and at most 0.53 eV, in 18 cases, and the formation energies by a mean 0.09 eV (5% of their mean size) and at most 0.59 eV, in 20 cases.", "Between the atoms, a larger slab moved those differences in rev-vdW-DF2 by a mean 0.08 eV (4% of their mean size) and at most 0.37 eV, in 9 cases, and the formation energies by a mean 0.05 eV (4% of their mean size) and at most 0.20 eV, in 9 cases.", "With three times the starts, on the same potential, 1 of 119 states and 1 of 15 tops were new or over 0.05 eV lower."], "sites": [{"site_under_the_outermost_atoms_Å": 0.0, "the_guest_lies": "in the site", "formation_energy_eV": {"rev-vdW-DF2": -0.31, "RPBE": 0.09, "BEEF-vdW": -0.23, "r²SCAN+rVV10": -0.21, "range": "0.40 eV, 190% of their mean size", "signs": "differ"}, "energy_over_that_at_5.1_Å_eV": {"rev-vdW-DF2": -0.96, "RPBE": -1.03, "BEEF-vdW": -0.99, "r²SCAN+rVV10": -1.1, "range": "0.14 eV, 14% of their mean size", "signs": "agree"}, "in_rev-vdW-DF2": {"move_off_the_site_Å": 0.04, "height_over_the_clean_face's_outermost_atoms_Å": 0.02, "nearest_neighbours_Å": {"Pt": [2.46, 2.53, 2.54, 2.57], "Si": [2.75]}, "bader_charge_e": 0.06, "largest_move_of_a_film_atom_Å": 0.05, "it_and_its_neighbours_Å": "P 0.00 0.00 0.02; Pt -0.04 -2.26 -0.96; Pt -1.00 2.10 -0.98; Pt -2.22 -0.45 -1.13; Pt 2.21 -0.52 -1.18; Si 1.26 1.60 -1.84"}}, {"site_under_the_outermost_atoms_Å": 1.9, "the_guest_lies": "in the site", "formation_energy_eV": {"rev-vdW-DF2": 0.48, "RPBE": 0.95, "BEEF-vdW": 0.59, "r²SCAN+rVV10": 0.7, "range": "0.47 eV, 69% of their mean size", "signs": "agree"}, "energy_over_that_at_5.1_Å_eV": {"rev-vdW-DF2": -0.17, "RPBE": -0.17, "BEEF-vdW": -0.17, "r²SCAN+rVV10": -0.19, "range": "0.02 eV, 11% of their mean size", "signs": "agree"}, "in_rev-vdW-DF2": {"move_off_the_site_Å": 0.06, "height_over_the_clean_face's_outermost_atoms_Å": -1.8, "nearest_neighbours_Å": {"Pt": [2.42, 2.42, 2.45, 2.47, 2.58, 2.87], "Si": [2.79]}, "bader_charge_e": 0.12, "largest_move_of_a_film_atom_Å": 0.08, "it_and_its_neighbours_Å": "P 0.00 0.00 -1.80; Pt 0.06 2.33 -1.15; Pt 0.93 -2.14 -1.15; Pt 2.24 0.52 -0.96; Pt -2.27 0.50 -0.97; Pt -0.41 -0.97 -4.16; Si -1.31 -1.61 0.06; Pt 0.93 1.59 -4.01"}}, {"site_under_the_outermost_atoms_Å": 3.1, "the_guest_lies": "in the site", "formation_energy_eV": {"rev-vdW-DF2": 0.76, "RPBE": 1.23, "BEEF-vdW": 0.89, "r²SCAN+rVV10": 1.02, "range": "0.47 eV, 48% of their mean size", "signs": "agree"}, "energy_over_that_at_5.1_Å_eV": {"rev-vdW-DF2": 0.11, "RPBE": 0.12, "BEEF-vdW": 0.12, "r²SCAN+rVV10": 0.13, "range": "0.02 eV, 17% of their mean size", "signs": "agree"}, "in_rev-vdW-DF2": {"move_off_the_site_Å": 0.01, "height_over_the_clean_face's_outermost_atoms_Å": -3.06, "nearest_neighbours_Å": {"Pt": [2.37, 2.43, 2.49, 2.56, 2.57, 2.6]}, "bader_charge_e": 0.22, "largest_move_of_a_film_atom_Å": 0.04, "it_and_its_neighbours_Å": "P 0.00 0.00 -3.06; Pt -0.93 -0.61 -0.96; Pt 2.22 0.40 -3.97; Pt -2.27 0.45 -3.98; Pt 0.00 2.31 -4.15; Pt 1.31 1.14 -1.16; Pt 0.86 -2.19 -4.16"}}, {"site_under_the_outermost_atoms_Å": 5.1, "the_guest_lies": "in the site", "formation_energy_eV": {"rev-vdW-DF2": 0.65, "RPBE": 1.12, "BEEF-vdW": 0.77, "r²SCAN+rVV10": 0.89, "range": "0.47 eV, 55% of their mean size", "signs": "agree"}, "in_rev-vdW-DF2": {"move_off_the_site_Å": 0.02, "height_over_the_clean_face's_outermost_atoms_Å": -5.03, "nearest_neighbours_Å": {"Pt": [2.43, 2.46, 2.48, 2.5, 2.61, 2.71], "Si": [2.93]}, "bader_charge_e": 0.14, "largest_move_of_a_film_atom_Å": 0.05, "it_and_its_neighbours_Å": "P 0.00 0.00 -5.03; Pt -2.21 -0.46 -4.13; Pt 2.24 -0.53 -4.15; Pt 0.81 0.65 -7.29; Pt -0.88 2.09 -3.98; Pt 0.02 -2.37 -3.94; Pt -1.43 -1.19 -7.01; Si 1.37 1.64 -3.02"}}], "run_times": ["rev-vdW-DF2 single points on a crystal at several volumes in VASP, 2 runs (2 to 8 atoms): 395 to 790 s each on 16 vCPUs (AMD EPYC).", "RPBE single points on a crystal at several volumes in VASP, 2 runs (2 to 8 atoms): 23 to 208 s each on 16 vCPUs (AMD EPYC).", "BEEF-vdW single points on a crystal at several volumes in VASP, 2 runs (2 to 8 atoms): 395 to 862 s each on 16 vCPUs (AMD EPYC).", "r²SCAN+rVV10 single points on a crystal at several volumes in VASP, 2 runs (2 to 8 atoms): 367 to 845 s each on 16 vCPUs (AMD EPYC).", "a search with the learned potential PET-MAD, 5 runs (64 atoms): 65 to 84 s each on 16 vCPUs (AMD EPYC).", "rev-vdW-DF2 relaxation of a slab in VASP, with the learned potential PET-MAD choosing the steps, 7 runs (64 atoms): 537 to 1,884 s each on 16 vCPUs (AMD EPYC).", "rev-vdW-DF2 single point on a slab in VASP, with Bader's charges by critic2, 6 runs (64 atoms): 338 to 553 s each on 16 vCPUs (AMD EPYC, Intel Xeon).", "RPBE, BEEF-vdW and r²SCAN+rVV10 single points on a slab in VASP, 5 runs (64 atoms): 1,871 to 2,944 s each on 16 vCPUs (AMD EPYC, Intel Xeon).", "rev-vdW-DF2 test for spin in VASP, 5 runs (64 atoms): 1,245 to 6,877 s each on 16 vCPUs (AMD EPYC, Intel Xeon).", "rev-vdW-DF2 relaxation of a molecule, and its single points in four functionals, in VASP, 2 runs (2 to 4 atoms): 132 to 197 s each on 16 vCPUs (AMD EPYC)."]}